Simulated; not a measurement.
{"property": "adsorption energy", "adsorbate": "Sn(NMe2)4", "adsorbate_name": "tetrakis(dimethylamido)tin", "adsorbate_formula": "C8H24N4Sn", "surface": "a free monolayer of WSe₂", "series": ["Adsorption of the compounds M(NMe2)4 on a free monolayer of WSe₂, changing the central atom M", "Adsorption of Sn(NMe2)4 on layered materials, changing the material"], "definition": "The energy of the slab with one adsorbate, less those of the relaxed clean slab and the free adsorbate, so that a negative one means binding. It has no zero-point, thermal or spin–orbit term.", "method": "Plane-wave PAW DFT, with a dipole correction and Gaussian smearing of 0.01 eV, extrapolated to none. r²SCAN+rVV10 relaxed the slabs at a cutoff of 570 eV with a shifted 2×2 mesh. rev-vdW-DF2, RPBE-D3, HSE06-D3 and ωB97M-V are self-consistent single points on those structures, at 510 eV (570 for ωB97M-V). D3 is the dftd3 library's, with zero damping for RPBE and Becke–Johnson damping for HSE06. The free adsorbate is in a box, at Γ, relaxed from a conformer that the learned potential OrbMol chose. The DFT code's cutoffs are the middle of a smooth edge, and its single points have its search for lower electronic states. The slab's runs have no spin, and that with the adsorbate was tested for a magnetic state.", "slab": "The sheet has the bulk crystal's lattice, and one atom is held so that it can't drift. Its cell has 32 Se and 16 W, and one adsorbate on one side, which is 0.66 per nm².", "search": "The learned potential PET-MAD with D3 and another learned potential proposed poses from 240 starts and 48 further moves. DFT took a few steps in 10 trials, and went on to relax 4. The search was for the whole molecule, and didn't look for its reactions, whose products may lie much lower. Starts were put in contact, so a barrier may lie between the gas and a structure here.", "known_errors": "Against 9 measured energies of hydrocarbons, N₂ and CO on graphite or graphene, r²SCAN+rVV10 passed our check. It missed them by 0.01 eV on average (3% of their mean), and changes between like cases by 0.02 eV (7%). The other methods' errors in the energies were 6% in rev-vdW-DF2 and 6% in RPBE-D3. None of those adsorbates had Sn, so this case counts as unchecked. In 76 adsorptions of molecules on silicon and, less often, its oxide and nitride, mostly weak ones, the mean differences from our values corrected to CCSD(T) were 8% (0.05 eV) for r²SCAN+rVV10, 10% for rev-vdW-DF2, 12% for ωB97M-V, 15% for RPBE-D3 and 17% for HSE06-D3. In 70 random cases, two searches that were at least as thorough as this one differed by over 0.05 eV in five (by up to 1.2 eV, or about 50%), and in a sixth only one of them found a minimum with the molecule whole. So a lower structure is missed in a few per cent or more. In 25 cases, 1.3 to 2 times the area moved the energy by 0.02 eV on average (1%), and 0.19 at most. In 27 cases on nine crystalline faces, a slab half as thick again moved it by 0.01 eV on average (1%) and 0.08 at most, but on rutile TiO₂(110) the thickness moved it by up to 0.3 eV (12%).", "adsorption_energy_eV": {"r²SCAN+rVV10": -0.72, "rev-vdW-DF2": -0.65, "RPBE-D3": -0.86, "HSE06-D3": -1.13, "ωB97M-V": -0.91}, "agreement": "The 5 functionals agree on the sign. They span 0.48 eV, or 67% of r²SCAN+rVV10's value.", "log10_of_the_desorption_rate_per_s": {"about": "Only an estimate, which takes the binding energy for the barrier. Its prefactor of 1e16 per second is assumed, and could be off by two or three powers of ten. Each 0.1 eV of error in the energy is about another, and r²SCAN+rVV10 mostly binds too strongly, so the true rate is probably higher, and may lie outside the range. A reaction may come first.", "150 °C": {"r²SCAN+rVV10": 7, "range_over_the_functionals": [3, 8]}, "300 °C": {"r²SCAN+rVV10": 10, "range_over_the_functionals": [6, 10]}}, "in_r²SCAN+rVV10": {"geometry": {"about": "A bond here is a distance within 0.4 Å of the sum of two covalent radii, or 0.3 Å with H.", "binding": "No atom of it is within bonding distance of the surface, and it has no ordinary hydrogen bond.", "pair_that_comes_nearest_to_a_bond_ang": {"adsorbate H to surface Se": 2.93}, "height_of_its_lowest_C_over_the_outermost_Se_ang": 3.18, "its_most_changed_bonds_free_and_adsorbed_ang": {"Sn–N": [[2.033, 2.044], [2.033, 2.028], [2.033, 2.029], [2.033, 2.032]], "C–H": [[1.091, 1.102], [1.102, 1.091], [1.098, 1.105], [1.098, 1.104]]}, "largest_move_in_the_slab_but_for_H_ang": {"Se": 0.01}, "shortest_distance_to_its_periodic_images_ang": 6.1}, "parts_of_the_energy_eV": {"straining_the_slab": 0.0, "straining_the_adsorbate": 0.13, "between_its_periodic_images_without_the_slab": -0.01, "joining_the_two_in_those_shapes": -0.84}, "rVV10's_term_within_the_whole_eV": -0.64, "bader_charges_e": {"net_on_the_adsorbate's_atoms": -0.01}, "dipole_of_the_free_adsorbate_debye": 0.0, "shift_of_the_vacuum_level_on_adsorption_eV": -0.33, "structure": {"about": "In Å, from the slab's nearest atom, with z along the outward normal.", "cell_ang": [[13.2, 0.0, 0.0], [-6.6, 11.431, 0.0], [0.0, 0.0, 27.0]], "adsorbate": ["Sn 4.06 -1.44 4.27", "C 5.32 -0.62 6.91", "N 4.10 -0.62 6.13", "C 2.90 -0.66 6.95", "H 5.39 -1.47 7.60", "H 5.39 0.30 7.51", "H 6.19 -0.65 6.25", "H 2.01 -0.65 6.33", "H 2.86 0.22 7.61", "H 2.85 -1.56 7.59", "C 1.14 -1.65 3.60", "N 2.35 -0.90 3.33", "C 2.10 0.53 3.26", "H 1.36 -2.71 3.72", "H 0.44 -1.55 2.75", "H 0.61 -1.31 4.50", "H 1.73 0.95 4.21", "H 3.00 1.07 2.98", "H 1.34 0.74 2.50", "C 4.90 -4.12 5.32", "N 4.03 -3.47 4.36", "C 3.81 -4.27 3.18", "H 5.90 -4.35 4.92", "H 5.03 -3.49 6.21", "H 4.46 -5.07 5.65", "H 4.74 -4.53 2.64", "H 3.16 -3.74 2.48", "H 3.32 -5.21 3.45", "C 6.09 0.68 3.58", "N 5.70 -0.70 3.31", "C 6.86 -1.58 3.27", "H 6.65 0.79 4.52", "H 5.22 1.33 3.63", "H 6.74 1.04 2.77", "H 6.55 -2.60 3.02", "H 7.43 -1.60 4.21", "H 7.55 -1.24 2.48"], "nearest_atoms_of_the_slab": ["Se 0.00 0.00 0.00", "Se 6.60 0.00 0.00", "Se 1.65 -2.85 0.01", "Se 8.25 -2.86 0.00", "Se 4.96 -2.85 0.01", "Se 3.30 -5.72 0.00", "Se 3.31 0.00 0.01", "Se 1.65 2.86 0.01", "Se 6.60 -5.71 0.01", "Se 9.90 0.00 0.00", "Se 8.25 2.86 0.00", "Se -1.65 -2.86 0.01", "Se 4.95 2.86 0.01"]}}, "orbital_levels_from_the_vacuum_eV": {"about": "A thin slab's edges differ from a thick crystal's, and may be those of either face. An empty level within 1.2 eV of the vacuum is left out.", "r²SCAN+rVV10": {"clean_slab_over_the_whole_zone": {"highest_filled": -5.35, "lowest_empty": -3.65}, "free_adsorbate": {"highest_filled": -4.72}, "clean_slab_on_the_mesh": {"highest_filled": -5.4, "lowest_empty": -3.58}, "with_the_adsorbate_on_the_mesh": {"highest_filled": -4.87, "lowest_empty": -3.24, "shares_of_those_on_the_adsorbate": [0.97, 0.0]}}, "HSE06": {"clean_slab_over_the_whole_zone": {"highest_filled": -5.48, "lowest_empty": -3.44}, "free_adsorbate": {"highest_filled": -5.41}, "clean_slab_on_the_mesh": {"highest_filled": -5.54, "lowest_empty": -3.36}, "with_the_adsorbate_on_the_mesh": {"highest_filled": -5.24, "lowest_empty": -3.07, "shares_of_those_on_the_adsorbate": [0.01, 0.0]}}}, "runs_below": "They are those on the slab with its adsorbate, and any that ran out of memory. The references' had like inputs, and are left out with their warnings. The first steps were stopped after six on purpose, which the DFT code can call a failure.", "run_times": ["run in the DFT code that needed more memory, 3 runs: 44 to 1,085 s each on 8 vCPUs (AMD EPYC, Intel Xeon).", "relaxations with a learned potential, and not DFT (85 atoms): 53 s on one shared H100.", "search for poses with the learned potential PET-MAD-S 1.6.0 and D3 (85 atoms): 1,084 s on 16 vCPUs (Intel Xeon).", "r²SCAN+rVV10 first steps from several poses in the DFT code, 3 runs (85 atoms): 1,147 to 1,448 s each on 8 vCPUs (AMD EPYC, Intel Xeon).", "r²SCAN+rVV10 relaxation, 2 runs (85 atoms): 918 to 1,152 s each on 8 vCPUs (Intel Xeon).", "r²SCAN+rVV10 single point, 2 runs (85 atoms): 704 to 786 s each on 16 vCPUs (Intel Xeon).", "rev-vdW-DF2 and RPBE single points (85 atoms): 156 s on 8 vCPUs (AMD EPYC).", "HSE06 single point (85 atoms): 1,320 s on 16 vCPUs (Intel Xeon).", "run in the DFT code that needed more memory: 5,365 s on 16 vCPUs (Intel Xeon).", "ωB97M-V single point (85 atoms): 5,596 s on 32 vCPUs (Intel Xeon)."]}